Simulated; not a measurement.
{"formula": "MgAl2O4", "space_group": "Fd-3m", "property": "the optical frequencies, with the atoms that move in each", "method": {"name": "lattice dynamics at Γ, starting from the crystal as relaxed in vdW-DF2", "program": "VASP 6.6.1", "run_in": "vdW-DF2", "as_run": ["VASP calculated the vibrations at Γ from displacements in vdW-DF2, for the relaxed crystal."], "in_general": "The harmonic frequencies at the zone centre of the primitive cell are calculated in the ground state's own method and magnetic order, for a metal or an insulator. They leave out the longitudinal shift, anharmonicity and the rest of the zone, so they can't show that a crystal is stable. Against 15 or more crystals' measurements, r²SCAN's and HSE06's highest frequency was typically 2 or 3% off, more if soft. Our DFT code gives the force constants, or VASP the forces on displaced atoms, from which our own scripts take them. The scripts impose the crystal's symmetry and the acoustic sum rule, and find the modes."}, "notes": ["VASP calculated the vibrations at Γ from displacements in vdW-DF2, for the relaxed crystal."], "structure": {"origin_choice": 2, "cell": {"a": 8.24}, "sites": [["Mg", "8a", 0.125, 0.125, 0.125], ["Al", "16d", 0.5, 0.5, 0.5], ["O", "32e", 0.2636, 0.2636, 0.2636]], "relaxed_in": "vdW-DF2", "starting_structure": "a measured one from the Crystallography Open Database"}, "values": {"lowest_optical_vibration_at_Γ_in_cm⁻¹": 249, "highest_vibration_at_Γ_without_the_longitudinal_shift_in_cm⁻¹": 729}, "notes_on_the_results": {"notes": ["Optical vibrations at Γ in cm⁻¹, each with the element that has the largest share of its kinetic energy: 249 (×3, 87% Al), 302 (×3, 69% Mg), 302 (×3, 52% Mg), 317 (×3, 100% O), 366 (×2, 100% Al), 382 (×2, 100% O), 419 (×3, 87% O), 434 (×3, 48% Al), 523 (×3, 73% O), 552 (×3, 42% Al), 576 (×2, 100% O), 626 (×3, 57% O), 627 (96% Al), 631 (×3, 96% O), 719 (96% O), 729 (100% O). In a polar crystal these are the transverse frequencies.", "Each element's frequency in cm⁻¹, if one of its atoms moved in every primitive cell, all in step, with the other atoms held, as a root mean square over sites and directions: Mg 380, Al 421 and O 496. The root mean square of all the frequencies at Γ, with the three acoustic ones as zero, is 460 cm⁻¹."]}, "run_times": {"this_calculation": ["VASP, vdW-DF2 forces in one displaced cell for Γ phonons, 4 runs (14 atoms, 4×4×4 k-mesh): 61 s to 1.7 min each on 16 vCPUs (AMD EPYC), summing to 5.1 min."]}}